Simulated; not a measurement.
{"formula": "Nb3VS8", "space_group": "R-3m", "property": "band gap", "method": {"name": "HSE06, without phonons or spin–orbit coupling", "program": "dft", "known_error": "In our tests HSE06 left no gap in two magnets that are measured to have one of about 1 eV or more."}, "notes": ["The calculation keeps the crystal's symmetry, so it could miss a gap that needs orbitals or charges to order, or atoms to pair.", "The remaining notes are on the crystal's structure and ground state.", "Without a U, r²SCAN+rVV10 can turn an insulating sulfide or selenide with moments into a metal, as r²SCAN did GaV₄S₈ in our tests, though most such metals had no gap in HSE06 either.", "r²SCAN+rVV10 can give a metal moments that are too large, or that the real one lacks, and can choose the wrong order."], "caution": "The crystal's structure or ground state is in some doubt; see the notes after the results.", "structure": {"cell": {"a": 6.748, "c": 18.057}, "sites": [["Nb", "9d", 0.5, 0, 0.5], ["V", "3b", 0, 0, 0.5], ["S", "6c", 0, 0, 0.2511], ["S", "18h", 0.164, 0.836, 0.582]], "relaxed_in": "r²SCAN+rVV10", "starting_structure": "a calculated one from the Alexandria database"}, "values": {"band_gap_eV": 0.0}, "ground_state": {"method": "r²SCAN+rVV10", "program": "dft", "energy_above_hull_meV_per_atom": 64, "band_gap_eV": 0.0, "magnetic_order": "antiferromagnetic"}, "notes_on_the_results": {"notes": ["The remaining notes are on the crystal's structure and ground state.", "A non-collinear magnetic order, of which none was calculated, is likely to be lower."]}, "run_times": {"this_property": ["HSE06 single point with band energies, 2 runs (24 atoms, 32 k-points, bands at 6 k-points, spin-polarised): 2.7 to 3.3 min each on 32 vCPUs (AMD EPYC).", "PBEsol+U single point, 7 runs (24 atoms, 8 k-points, spin-polarised): 16 to 75 s each on 4 vCPUs (AMD EPYC), summing to 3.1 min.", "PBEsol+U search for the lowest filling of the orbitals (24 atoms, 8 k-points, spin-polarised, light settings): 6.0 min on 4 vCPUs (AMD EPYC).", "PBEsol+U single point (24 atoms, 8 k-points, spin-polarised): 3.8 min on 4 vCPUs (AMD EPYC).", "Together these used 4.0 vCPU-hours."]}}